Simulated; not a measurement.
{"formula": "SrLaAu2", "space_group": "P4/mmm", "property": "Bader charges", "method": {"name": "r²SCAN, with Bader's analysis of the density", "program": "our DFT code", "known_error": "In our tests on over 100 crystals, our DFT code's and VASP's mean charges of an element differed by 0.01 e in the median, and by about 0.3 e at most, in perchlorates, where our DFT code's match a calculation with all the electrons."}, "notes": ["A Bader charge is not an oxidation state: in a salt it's usually smaller, and in an alloy it also counts how the atoms share the space.", "Our own script averages the atoms' charges, and gives any maximum of the density on a bond between two like atoms of a non-metal or metalloid to those atoms.", "Electrons between the atoms, as in an electride, count as an atom's unless the density has a maximum there.", "The values leave out spin–orbit coupling."], "values": {"mean_charges_e": {"Sr": 1.35, "La": 1.51, "Au": -1.43}, "mean_basin_volumes_Å3": {"Sr": 20.4, "La": 22.1, "Au": 33.8}}, "structure": {"cell": {"a": 3.797, "c": 7.633}, "sites": [["Sr", "1a", 0, 0, 0], ["La", "1b", 0, 0, 0.5], ["Au", "2h", 0.5, 0.5, 0.2749]], "relaxed_in": "r²SCAN", "starting_structure": "a calculated one from the Alexandria database"}, "ground_state": {"method": "r²SCAN", "program": "our DFT code", "energy_above_hull_meV_per_atom": 39, "magnetic_order": "none"}, "notes_on_the_results": {"notes": ["The remaining notes are on the crystal's structure and ground state.", "Another structure of this formula, one from Alexandria in space group Amm2, lies 16 meV per atom below the crystal."]}, "run_times": {"this_property": ["Our DFT code, r²SCAN single point with Bader charges (4 atoms, 1,960 k-points): 16 s on 4 vCPUs (AMD EPYC)."]}}